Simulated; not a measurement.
{"formula": "(H3O)CdCl3", "space_group": "Pnma", "property": "band gap", "method": {"name": "HSE06, without phonons or spin–orbit coupling, but for the values that name the coupling", "program": "dft"}, "notes": ["HSE06's band edges were sought on its k-mesh, at points where the ground state's bands lie at or near their edges, and where its own levels pointed to a narrower gap. So a place that symmetry doesn't fix is usually taken from those bands, and is only rough.", "Coordinates of k are in the reciprocal axes of the conventional cell."], "caution": "The crystal's structure or ground state is in some doubt; see the notes after the results.", "structure": {"cell": {"a": 8.803, "b": 4.044, "c": 14.829}, "sites": [["Cd", "4c", 0.2025, 0.25, 0.026], ["O", "4c", 0.4505, 0.25, 0.799], ["H", "4c", 0.4374, 0.25, 0.7321], ["H", "8d", 0.0197, 0.0546, 0.6883], ["Cl", "4c", -0.0153, 0.25, 0.9031], ["Cl", "4c", 0.1566, 0.25, 0.4635], ["Cl", "4c", 0.3108, 0.25, 0.1891]], "relaxed_in": "r²SCAN+rVV10", "starting_structure": "a calculated one from the Materials Project"}, "values": {"band_gap_eV": 4.98, "gap_type": "indirect", "valence_top_at": "near k = (0, 0.18, 0)", "conduction_bottom_at": "Γ", "least_direct_gap_eV": 5.09, "least_direct_gap_at": "Γ", "band_gap_with_spin_orbit_eV": 4.97}, "ground_state": {"method": "r²SCAN+rVV10", "program": "dft", "energy_above_hull_meV_per_atom": 26, "band_gap_eV": 4.14, "magnetic_order": "none"}, "notes_on_the_results": {"notes": ["At their nearest, the two edges' k-points lie 0.27 Å⁻¹ apart.", "The gap with spin–orbit coupling is HSE06's, less the 0.01 eV that the coupling takes from the gap in r²SCAN on this structure.", "The remaining notes are on the crystal's structure and ground state.", "The crystal's relaxation moved far from the starting structure."], "on_the_method": {"known_error": "In our tests on crystals other than halides to which it gave 4 to 6 eV, HSE06 missed 14 measured band gaps by 0.4 eV on average, nearly always too narrow, and 28 edges of absorption by as much, either way."}}, "run_times": {"this_property": ["HSE06 single point with band energies (32 atoms, 18 k-points, bands at 7 k-points): 46 s on 16 vCPUs (AMD EPYC).", "r²SCAN single point (32 atoms, 20 k-points): 17 s on 4 vCPUs (AMD EPYC).", "r²SCAN single point (32 atoms, 84 k-points): 16 s on 16 vCPUs (AMD EPYC).", "r²SCAN single point with band energies, 2 runs (32 atoms, 20 k-points): 10 s (bands at 13 k-points) and 20 s (bands at 61 k-points) on 16 vCPUs (AMD EPYC).", "r²SCAN+SOC single point with band energies (32 atoms, 20 k-points, with a search for the band edges over many further k-points): 28 s on 16 vCPUs (AMD EPYC).", "Together these used 33 vCPU-minutes.", "Of these, the runs added for a study of the band edges with spin–orbit coupling (methods run: r²SCAN, r²SCAN+SOC) used 21 vCPU-minutes.", "A calculation may also rest on runs that weren't added for it."]}}